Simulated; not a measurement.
{"formula": "SnGe(PO4)2", "space_group": "C2/m", "property": "spin–orbit splittings at the band edges", "method": {"name": "r²SCAN with spin–orbit coupling", "program": "dft", "known_error": "In our tests on 11 semiconductors with no atom heavier than tellurium, r²SCAN's split-off energies were typically 5% under the measured ones (in Carrier and Wei, arXiv:cond-mat/0403409), while its gaps are usually too narrow, and its spin splittings have had only one test against measurement (Sakano et al., arXiv:1205.3005)."}, "notes": ["The bands, and so the gap, were made self-consistent with spin–orbit coupling, with no atom moved.", "The crystal has an inversion, which with time reversal keeps every level twofold, so no band's spins are split.", "Coordinates of k are in the reciprocal axes of the conventional cell.", "The remaining notes are on the crystal's structure and ground state.", "The gap in r²SCAN is typically 20 to 30% too narrow, by our tests."], "values": {"r²SCAN_gap_without_the_coupling_eV": 4.43, "r²SCAN_gap_with_the_coupling_eV": 4.38, "valence_top_at": "near k = (0.03, 0.47, −0.49)", "conduction_bottom_at": "zone-boundary point k = (0, 0, 0.5)", "valence_spin_splitting_meV": 0, "valence_spin_splitting_coefficient_α_eV_Å": 0, "conduction_spin_splitting_meV": 0, "conduction_spin_splitting_coefficient_α_eV_Å": 0}, "structure": {"cell": {"a": 7.846, "b": 5.111, "c": 7.329, "beta": 93.12}, "sites": [["Sn", "2a", 0, 0, 0], ["Ge", "2c", 0, 0, 0.5], ["P", "4i", 0.3641, 0, 0.707], ["O", "4i", 0.231, 0, 0.5475], ["O", "4i", 0.301, 0, 0.8976], ["O", "8j", 0.0214, 0.2528, 0.3136]], "relaxed_in": "r²SCAN", "starting_structure": "a calculated one from the Open Quantum Materials Database"}, "ground_state": {"method": "r²SCAN", "program": "dft", "energy_above_hull_meV_per_atom": 37, "magnetic_order": "none"}, "notes_on_the_results": {"notes": ["Without the coupling, neither edge is a threefold level that lies clear of the other bands, so no split-off energy is given."]}, "run_times": {"this_property": ["r²SCAN+SOC single point with band energies (12 atoms, 64 k-points, with a search for the band edges over many further k-points): 11 s on 16 vCPUs (AMD EPYC)."]}}